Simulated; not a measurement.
{"material": "amorphous Al₀.₉Ca₀.₁O₁.₄₅ on 4H-SiC", "family": "amorphous insulators on GaN and silicon carbide", "design": {"channel": "4H-SiC", "host": "Al", "guest": "Ca", "share": 0.1, "nitrogen": 0}, "what": "one cell of amorphous Al₀.₉Ca₀.₁O₁.₄₅", "formula": "Al46Ca5O74", "method": "Quenched from the melt with the learned potential PET-MAD, which also gave the vibrations, and relaxed with its cell in r²SCAN (our DFT code). The gap with vibrations is from one snapshot, so its difference from the gap at rest is noisy. A gap is at Γ. It passes over one filled level for every 20 anions, and up to as many empty ones that are spread over fewer than ten atoms. Our DFT code is version 0.2.0, and VASP is version 6.6.1, in our patched build r10. PET-MAD gives forces in two ways, as the gradient of its energy and by a quicker direct prediction, which needn't agree with it. This cell was quenched with the gradient, and the glasses in the method's own check against measurements with the direct forces. The optical permittivity is from r²SCAN in VASP.", "check_against_measurements": {"summary": "Barriers for holes were compared with 18 photoemission values from three groups, mostly of simple oxides on GaN. A change of insulator within one group's values was 0.63 eV off, against 1.03 eV for predicting no change, but among the metal oxides alone it was hardly better than predicting no change. Barriers for electrons failed the same check (1.6 eV off, no better than no change), and oxynitrides, the interface's own dipole and the other properties are unchecked.", "properties": {"barrier for holes": {"bar": "missed, with an error in a change of 0.63 eV, where 0.5 was allowed and predicting no change gives 1.03", "least_change_taken_as_resolved": "0.65 eV"}}, "failed": {"barrier for electrons": "an error in a change of 1.63 eV, against a bar of 0.50 and 1.60 for predicting no change"}}, "known_limit": "Against 12 measured cases on GaN and SiC, ten of this method's conduction edges were within about 0.8 eV, as often high as low. MgO's was about 3 eV too low, and that of an oxide of Al and Ti 1.5 eV too high. So a change in the barrier for electrons between insulators was no better than predicting none.", "caveats": ["By our own rule, a cell is partly crystallised if its cations' strongest Bragg peak is over half a perfect crystal's. Glassy ones have 0.15 to 0.4 of it, and some lie between.", "The hybrid's gaps of these glasses can miss those of real films by about 2 eV either way. Silica's is 9.9 eV against a measured 8.9 (Afanas'ev and Stesmans, 2000), and MgO's barriers on GaN are 2.3 eV for holes and 0.1 for electrons, against a measured 1.2 and 2.8 (Supardan and colleagues, 2019)."], "quench_ps": 13.8, "partly_crystallised": false, "density_g_cm3": 3.056, "optical_permittivity_zz": 2.784, "gap_ev": {"r2scan": 4.516, "hse06": 5.6, "dielectric_dependent_pbe0": 7.429, "dielectric_dependent_pbe0_with_vibrations": 7.094}, "cations": {"Al": {"anions_around": 4.565, "median_bond_angstrom": 1.805}, "Ca": {"anions_around": 6.6, "median_bond_angstrom": 2.362}}, "largest_force_left_ev_angstrom": 0.025, "structure_from_learned_potential": {"lattice_angstrom": [[11.365, 0.0, 0.0], [0.0, 11.365, 0.0], [0.0, 0.0, 11.365]], "sites_fractional": [["O", 0.1464, 0.0227, 0.247], ["O", 0.979, 0.6769, 0.9117], ["O", 0.9138, 0.3932, 0.1956], ["O", 0.1813, 0.7909, 0.9817], ["Al", 0.8612, 0.5365, 0.4688], ["O", 0.3794, 0.8367, 0.3393], ["Al", 0.5486, 0.6697, 0.8147], ["O", 0.3022, 0.8923, 0.5649], ["Al", 0.076, 0.6587, 0.557], ["O", 0.4274, 0.1171, 0.9317], ["O", 0.5376, 0.2007, 0.3969], ["O", 0.3235, 0.9468, 0.809], ["Al", 0.3277, 0.7654, 0.4651], ["O", 0.5865, 0.9504, 0.9341], ["Al", 0.8631, 0.4089, 0.6991], ["O", 0.566, 0.5032, 0.5019], ["Al", 0.8038, 0.3305, 0.2902], ["Al", 0.386, 0.8337, 0.6888], ["Al", 0.9577, 0.528, 0.9381], ["Al", 0.8952, 0.711, 0.2457], ["Al", 0.5616, 0.168, 0.6212], ["Ca", 0.5738, 0.7784, 0.3077], ["Al", 0.7467, 0.9759, 0.9163], ["Al", 0.6652, 0.1097, 0.4088], ["O", 0.269, 0.2174, 0.161], ["Al", 0.6412, 0.4485, 0.6381], ["Al", 0.8722, 0.1145, 0.1414], ["O", 0.0083, 0.1929, 0.1178], ["Al", 0.1589, 0.6781, 0.3], ["O", 0.4125, 0.3987, 0.3388], ["O", 0.3448, 0.0661, 0.3692], ["Al", 0.6242, 0.2955, 0.1308], ["O", 0.7889, 0.5103, 0.6062], ["O", 0.1734, 0.3702, 0.5318], ["Ca", 0.2361, 0.6377, 0.8597], ["O", 0.7907, 0.1907, 0.3759], ["Al", 0.0438, 0.4756, 0.1959], ["Al", 0.5358, 0.215, 0.8791], ["O", 0.9205, 0.0401, 0.2691], ["O", 0.0141, 0.5315, 0.4985], ["O", 0.4946, 0.5937, 0.1887], ["O", 0.9442, 0.7316, 0.5787], ["Al", 0.7163, 0.745, 0.042], ["Al", 0.9593, 0.0896, 0.8716], ["O", 0.6041, 0.0044, 0.3171], ["O", 0.7278, 0.3788, 0.7705], ["O", 0.9312, 0.0694, 0.5481], ["O", 0.5224, 0.9122, 0.6914], ["O", 0.2199, 0.0577, 0.0132], ["O", 0.4366, 0.7241, 0.5772], ["O", 0.1585, 0.6065, 0.6758], ["Al", 0.4845, 0.0982, 0.2842], ["Al", 0.4351, 0.571, 0.5453], ["O", 0.3571, 0.4893, 0.658], ["O", 0.7759, 0.2345, 0.1521], ["O", 0.8036, 0.6657, 0.1335], ["O", 0.3605, 0.6111, 0.4135], ["O", 0.4042, 0.7262, 0.8004], ["O", 0.0547, 0.4556, 0.0383], ["Al", 0.6385, 0.8317, 0.6182], ["O", 0.9562, 0.2481, 0.9127], ["Al", 0.7075, 0.3852, 0.9254], ["Al", 0.2036, 0.4563, 0.6516], ["Al", 0.5077, 0.8983, 0.0686], ["O", 0.0394, 0.946, 0.8977], ["Al", 0.0241, 0.9175, 0.2502], ["Ca", 0.2804, 0.1835, 0.7498], ["O", 0.6342, 0.8415, 0.1301], ["Al", 0.2017, 0.9363, 0.9182], ["O", 0.5577, 0.525, 0.75], ["O", 0.1834, 0.8194, 0.2285], ["O", 0.4165, 0.122, 0.61], ["O", 0.9383, 0.8313, 0.3531], ["O", 0.8379, 0.4383, 0.9823], ["O", 0.8213, 0.653, 0.38], ["O", 0.6814, 0.0817, 0.5611], ["Ca", 0.2583, 0.2731, 0.3647], ["O", 0.6749, 0.7977, 0.4724], ["Al", 0.0407, 0.308, 0.7931], ["Al", 0.2663, 0.7501, 0.1093], ["Al", 0.3839, 0.5387, 0.2779], ["Al", 0.8375, 0.7883, 0.4754], ["O", 0.8766, 0.3966, 0.4116], ["O", 0.5039, 0.1959, 0.1542], ["O", 0.7922, 0.8814, 0.6249], ["Al", 0.316, 0.0436, 0.525], ["Al", 0.1472, 0.1306, 0.1329], ["O", 0.1925, 0.1193, 0.5683], ["Al", 0.485, 0.001, 0.8197], ["O", 0.1287, 0.417, 0.3066], ["O", 0.401, 0.5311, 0.9321], ["Al", 0.8094, 0.0311, 0.6368], ["O", 0.6518, 0.3684, 0.2806], ["O", 0.4086, 0.9994, 0.1612], ["O", 0.9697, 0.4633, 0.7966], ["Al", 0.0501, 0.1717, 0.5921], ["Al", 0.9378, 0.328, 0.0525], ["O", 0.6087, 0.6607, 0.9606], ["Al", 0.976, 0.819, 0.9798], ["O", 0.1704, 0.7209, 0.4483], ["O", 0.1852, 0.3646, 0.7774], ["Al", 0.5508, 0.3622, 0.4074], ["O", 0.8504, 0.049, 0.0059], ["O", 0.9674, 0.8376, 0.1312], ["Ca", 0.8524, 0.7288, 0.7507], ["O", 0.6598, 0.728, 0.7294], ["Al", 0.3708, 0.135, 0.0763], ["O", 0.8254, 0.0448, 0.7912], ["O", 0.4002, 0.7931, 0.0586], ["O", 0.0683, 0.1458, 0.7597], ["Al", 0.5153, 0.5588, 0.0417], ["O", 0.0269, 0.6241, 0.2419], ["O", 0.4427, 0.3093, 0.8079], ["Al", 0.2908, 0.9469, 0.2723], ["Al", 0.9261, 0.1251, 0.4004], ["O", 0.9589, 0.2984, 0.6502], ["O", 0.8076, 0.8302, 0.9364], ["O", 0.2603, 0.6128, 0.1966], ["Al", 0.4266, 0.4566, 0.7972], ["O", 0.038, 0.2241, 0.4298], ["O", 0.5992, 0.311, 0.5763], ["O", 0.5819, 0.1196, 0.7691], ["O", 0.6555, 0.2429, 0.9664], ["O", 0.6029, 0.4303, 0.0381], ["Al", 0.0447, 0.3864, 0.4384]]}, "structure_after_r2scan": {"lattice_angstrom": [[10.917, -0.234, 0.418], [-0.234, 11.892, 0.154], [0.418, 0.154, 11.011]], "sites_fractional": [["O", 0.0993, 0.0454, 0.2855], ["O", 0.9543, 0.6707, 0.9096], ["O", 0.9588, 0.3806, 0.1855], ["O", 0.1486, 0.7812, 0.9933], ["Al", 0.878, 0.5504, 0.4676], ["O", 0.3954, 0.8317, 0.3313], ["Al", 0.54, 0.6653, 0.8114], ["O", 0.3091, 0.8956, 0.5713], ["Al", 0.0775, 0.6582, 0.566], ["O", 0.4275, 0.1275, 0.9251], ["O", 0.5639, 0.1485, 0.4196], ["O", 0.3292, 0.9455, 0.8129], ["Al", 0.3308, 0.7699, 0.4678], ["O", 0.5807, 0.9608, 0.922], ["Al", 0.8622, 0.3934, 0.6935], ["O", 0.57, 0.5166, 0.5088], ["Al", 0.8259, 0.3351, 0.2948], ["Al", 0.3888, 0.8386, 0.6982], ["Al", 0.9642, 0.5229, 0.9278], ["Al", 0.8772, 0.7009, 0.2318], ["Al", 0.5806, 0.1619, 0.5882], ["Ca", 0.5753, 0.7155, 0.3005], ["Al", 0.7444, 0.9692, 0.9131], ["Al", 0.7156, 0.0906, 0.3888], ["O", 0.2529, 0.2159, 0.155], ["Al", 0.6377, 0.4451, 0.6414], ["Al", 0.8179, 0.0927, 0.1625], ["O", 0.9788, 0.1647, 0.1396], ["Al", 0.1031, 0.6896, 0.3306], ["O", 0.4081, 0.4019, 0.3656], ["O", 0.3549, 0.0546, 0.3708], ["Al", 0.6196, 0.3042, 0.1433], ["O", 0.7955, 0.4904, 0.5998], ["O", 0.158, 0.3942, 0.5367], ["Ca", 0.2233, 0.6289, 0.8809], ["O", 0.8316, 0.1989, 0.3645], ["Al", 0.0741, 0.4923, 0.1683], ["Al", 0.549, 0.2231, 0.8631], ["O", 0.8758, 0.0084, 0.2975], ["O", 0.0486, 0.5675, 0.4432], ["O", 0.4541, 0.5766, 0.1935], ["O", 0.9198, 0.6855, 0.5755], ["Al", 0.6926, 0.7448, 0.04], ["Al", 0.9658, 0.0771, 0.8762], ["O", 0.6644, 0.0556, 0.2419], ["O", 0.7163, 0.3737, 0.7753], ["O", 0.9674, 0.0712, 0.5299], ["O", 0.5351, 0.9145, 0.6861], ["O", 0.2157, 0.0435, 0.0364], ["O", 0.4446, 0.733, 0.5763], ["O", 0.1433, 0.6019, 0.6887], ["Al", 0.5088, 0.0971, 0.281], ["Al", 0.4348, 0.584, 0.5554], ["O", 0.35, 0.5004, 0.6715], ["O", 0.7751, 0.2481, 0.1488], ["O", 0.7529, 0.6675, 0.1512], ["O", 0.351, 0.6131, 0.4292], ["O", 0.396, 0.7252, 0.806], ["O", 0.0948, 0.5067, 0.0089], ["Al", 0.6388, 0.8325, 0.6036], ["O", 0.9598, 0.2321, 0.9234], ["Al", 0.7078, 0.3879, 0.9342], ["Al", 0.1929, 0.4611, 0.6646], ["Al", 0.494, 0.9088, 0.0586], ["O", 0.0449, 0.9428, 0.9058], ["Al", 0.0075, 0.9147, 0.2579], ["Ca", 0.2859, 0.1886, 0.7607], ["O", 0.5969, 0.8297, 0.1266], ["Al", 0.2167, 0.9243, 0.9409], ["O", 0.5557, 0.526, 0.7547], ["O", 0.1738, 0.8602, 0.2337], ["O", 0.4293, 0.1, 0.6362], ["O", 0.9656, 0.7976, 0.359], ["O", 0.8481, 0.4244, 0.9907], ["O", 0.8046, 0.6469, 0.3799], ["O", 0.7134, 0.0707, 0.5493], ["Ca", 0.2751, 0.255, 0.3573], ["O", 0.6769, 0.8117, 0.4495], ["Al", 0.0377, 0.2951, 0.7925], ["Al", 0.2375, 0.766, 0.1245], ["Al", 0.3313, 0.5272, 0.2991], ["Al", 0.8346, 0.7756, 0.4716], ["O", 0.9016, 0.4162, 0.4041], ["O", 0.4878, 0.2131, 0.1784], ["O", 0.8134, 0.8738, 0.6031], ["Al", 0.3252, 0.0426, 0.5357], ["Al", 0.1288, 0.1232, 0.1438], ["O", 0.2204, 0.1487, 0.5551], ["Al", 0.4898, 0.0198, 0.7946], ["O", 0.1775, 0.4431, 0.2808], ["O", 0.3849, 0.5202, 0.9427], ["Al", 0.8383, 0.0188, 0.6221], ["O", 0.6631, 0.3685, 0.2944], ["O", 0.4241, 0.0113, 0.1612], ["O", 0.9723, 0.4464, 0.788], ["Al", 0.0645, 0.1844, 0.5795], ["Al", 0.9168, 0.2944, 0.0642], ["O", 0.593, 0.6552, 0.9601], ["Al", 0.9794, 0.8091, 0.9814], ["O", 0.1678, 0.7491, 0.4652], ["O", 0.1879, 0.3566, 0.7824], ["Al", 0.5538, 0.3902, 0.4194], ["O", 0.8315, 0.0454, 0.0109], ["O", 0.9429, 0.8305, 0.1391], ["Ca", 0.8462, 0.7403, 0.7564], ["O", 0.6562, 0.7278, 0.7148], ["Al", 0.3689, 0.1383, 0.0794], ["O", 0.8416, 0.0252, 0.783], ["O", 0.3527, 0.8437, 0.0395], ["O", 0.076, 0.1454, 0.756], ["Al", 0.4996, 0.545, 0.0472], ["O", 0.0071, 0.6194, 0.2196], ["O", 0.4496, 0.3145, 0.8019], ["Al", 0.3105, 0.9395, 0.2775], ["Al", 0.9732, 0.1233, 0.369], ["O", 0.9526, 0.2815, 0.6528], ["O", 0.7973, 0.8296, 0.9383], ["O", 0.2321, 0.6499, 0.2252], ["Al", 0.4152, 0.4513, 0.8063], ["O", 0.0642, 0.2447, 0.4112], ["O", 0.5958, 0.3163, 0.5615], ["O", 0.6058, 0.135, 0.7517], ["O", 0.6443, 0.2529, 0.9762], ["O", 0.6016, 0.4352, 0.0514], ["Al", 0.067, 0.4015, 0.4137]]}, "run_times": ["r²SCAN and HSE06 on the channel's crystal in our DFT code (8 atoms): 8 s on 16 vCPUs (Intel Xeon).", "melt and quench of the insulator on the channel with PET-MAD, 10 runs (295 atoms): 1,305 to 1,521 s each on 16 vCPUs (AMD EPYC).", "r²SCAN relaxation of the stack in our DFT code, 10 runs (391 atoms): 175 to 639 s each on 16 vCPUs (AMD EPYC, Intel Xeon).", "melt, quench and vibrations of the glass with PET-MAD, on its energy's gradient, 6 runs (125 atoms): 2,494 to 4,776 s each on 4 vCPUs (AMD EPYC, Intel Xeon).", "r²SCAN relaxation of the glass in our DFT code, 6 runs (125 atoms): 129 to 292 s each on 16 vCPUs (AMD EPYC, Intel Xeon).", "levels of the glass in our DFT code, once with HSE06 and twice with dielectric-dependent PBE0, 6 runs (125 atoms): 138 to 217 s each on 16 vCPUs (AMD EPYC)."]}